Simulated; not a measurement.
{"formula": "PtAsBr", "space_group": "P4_2/mmc", "property": "plasma frequency and Fermi velocity", "method": {"name": "r²SCAN+rVV10", "program": "The DFT code and BoltzTraP2 26.3.1", "known_error": "In our tests on 28 metals, its plasma frequencies missed the measured ones by 13% in the median and were mostly too high, most of all in the magnets Fe and FeSn, at 1.7 and 2.6 times the measured."}, "notes": ["BoltzTraP2 interpolated the bands from 8424 irreducible k-points. The sums over the Fermi surface are at 300 K, without spin–orbit coupling. The plasma frequency is Drude's, unscreened. All electrons are taken to have one mean free path λ, which isn't calculated. Correlations that make electrons heavier are left out."], "caution": "Some of these results are doubtful; see the notes after them.", "structure": {"cell": {"a": 7.685, "c": 4.957}, "sites": [["Pt", "4j", 0.2513, 0, 0], ["As", "4l", 0.1957, 0, 0.5], ["Br", "4k", 0.2321, 0.5, 0.5]], "relaxed_in": "r²SCAN+rVV10", "starting_structure": "a calculated one, made by putting other elements into a structure from the Materials Project or the Crystallography Open Database and relaxing it with the learned potential PET-OMat"}, "values": {"plasma_frequency_eV": 2.25, "rms_fermi_velocity_1e5_m_per_s": 5.53, "resistivity_times_mean_free_path_1e-16_ohm_m2": 63.7, "lowest_plasma_frequency_eV": 0.5, "highest_plasma_frequency_eV": 3.83, "resistivity_times_mean_free_path_along_best_axis_1e-16_ohm_m2": 23.0, "resistivity_times_mean_free_path_along_worst_axis_1e-16_ohm_m2": 551}, "ground_state": {"method": "r²SCAN+rVV10", "program": "dft", "energy_above_hull_meV_per_atom": 34, "magnetic_order": "none"}, "notes_on_the_results": {"notes": ["The plasma frequency is 0.50 eV in the ab plane and 3.83 along c, with a root mean square of 2.25. On their own k-mesh, these sums have 0.15 states per eV and atom at the Fermi level.", "The resistivity times λ is 551 × 10⁻¹⁶ Ω m² in the ab plane and 23.0 along c, with a harmonic mean of 63.7.", "These figures aren't quite converged: between the two densest k-meshes that were used, the lowest, the middle and the highest plasma frequency differ by 0.03, 0.03 and 0.17 eV, and their root mean square by 4%.", "Its free electrons move almost only along one direction. Such a metal often opens a gap by a Peierls distortion, which needs a larger cell or less symmetry than the relaxation allows."]}, "run_times": {"this_property": ["r²SCAN+rVV10 single point with band energies, 21 runs (12 atoms, 144 k-points): from 9 s (bands at 36 k-points) to 83 s (bands at 1,044 k-points) on 16 vCPUs, summing to 14 min.", "BoltzTraP2, band interpolation and Boltzmann transport, 6 runs (12 atoms): from 3 s (6 bands, 36 irreducible k-points) to 92 s (7 bands, 3,133 irreducible k-points) on 4 vCPUs (AMD EPYC), summing to 2.0 min.", "BoltzTraP2, band interpolation and Boltzmann transport (12 atoms, 7 bands, 8,424 irreducible k-points): 6.0 min on 32 vCPUs (AMD EPYC).", "Together these used 7.0 vCPU-hours."]}}